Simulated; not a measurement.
{"formula": "Mg3RuO6", "space_group": "R-3", "property": "lattice thermal conductivity", "of": {"temperature_K": 300}, "method": {"name": "the phonons' Boltzmann equation with three-phonon, four-phonon and isotope scattering but none by electrons or spins, and wave-like tunnelling between branches, on forces from r²SCAN", "program": "The DFT code, phono3py 4.13 and FourPhonon 1.3, with our own scripts for the force constants", "known_error": "In our test on six metals, against the lattice's part in published calculations that have the electrons' scattering, three came within 15% and three were about 2 to 4 times too high, and four carbides and nitrides that we checked for their high values were 4 to 9 times too high."}, "notes": ["The crystal is taken as perfectly ordered, and any mixing of its elements on one kind of site, as in a solid solution, would usually lower the conductivity, and greatly if their masses differ widely.", "The conductivity is a mean over directions, for the perfect lattice as it is at 0 K, whether or not that survives to this temperature.", "The force constants were fitted to the forces in 70 randomly displaced supercells, without the long-range forces of Born charges, which need a gap.", "The forces are those of the ferromagnetic state that was calculated, at 0 K. Heat that the spins carry is left out, and so is their scattering of phonons. That scattering would lower the lattice's part, above all where the spins are disordered.", "In r²SCAN the crystal has no gap, or one of under 0.1 eV. Heat that electrons carry, which is most of a good metal's, is left out, and so is their scattering of phonons. In our test, InAs, InSb and black phosphorus, whose calculated gaps are under 0.1 eV, came within 13% of their measured conductivities. Cu, TiC and θ-TaN came within 15% of the lattice's part in published calculations that have that scattering, but W was 4 times as high. Al was about 2 to 3.5 times as high as published even without it. TiN, HfN, TaC and NbC, which were checked for their high values, were 4 to 9 times as high as published lattice parts.", "The strongest bonds set the cubic forces' share, which says little of a loosely held atom.", "The carriers' medians are weighted by the heat that each mode carries, and that of the free path needn't be the product of the other two. These medians follow whichever modes still carry the heat, so more scattering can raise them.", "Branches are counted from the lowest at each wavevector.", "The phonons' mesh has 375 wavevectors, and a listed mode's share of the heat is that of all its equivalent wavevectors together. The modes nearest Γ also stand for the longer waves that the mesh misses, so their shares, and those of the lowest frequencies, depend on the mesh.", "Tunnelling between branches is in the conductivity, and is left out of the shares of the heat and of the medians.", "The grains' walls are taken to scatter every phonon. The values by axis within one grain have the bulk crystal's tunnelling.", "An element's sites are numbered in the order in which the structure lists them.", "The heat capacity and the diffusivity too are the vibrations' alone.", "The supercells' electrons are smeared by 0.2 eV, which weakens any anomaly that comes from the Fermi surface.", "Wavevectors q are in the reciprocal axes of the conventional cell.", "The remaining notes are on the crystal's structure and ground state.", "Without a U, r²SCAN can turn an insulating oxide or halide with moments into a metal.", "r²SCAN can give a metal moments that are too large, or that the real one lacks, and can choose the wrong order."], "caution": "The crystal's structure or ground state is in some doubt; see the notes after the results.", "structure": {"cell": {"a": 8.556, "c": 10.108}, "sites": [["Mg", "18f", 0.0415, 0.2671, 0.2052], ["Ru", "3a", 0, 0, 0], ["Ru", "3b", 0, 0, 0.5], ["O", "18f", 0.0218, 0.1869, 0.8846], ["O", "18f", 0.0226, 0.1973, 0.3977]], "relaxed_in": "r²SCAN", "starting_structure": "a calculated one from the Alexandria database"}, "values": {"conductivity_W_per_m_K": 3.3, "conductivity_by_axis_W_per_m_K": {"a": 3.5, "b": 3.5, "c": 3.0}, "isotopically_pure_conductivity_W_per_m_K": 3.3, "conductivity_in_100_nm_grains_W_per_m_K": 2.7, "conductivity_by_axis_within_one_100_nm_grain_W_per_m_K": {"a": 2.8, "b": 2.8, "c": 2.5}, "frequency_below_which_heat_is_carried_in_100_nm_grains_cm-1": {"50%": 83, "90%": 296}, "percent_of_heat_by_the_lowest_three_branches_in_100_nm_grains": 70, "lattice_thermal_diffusivity_mm2_per_s": 1.1, "isochoric_heat_capacity_MJ_per_m3_K": 2.95, "heat_carriers": {"median_free_path_nm": 20, "median_speed_km_per_s": 3.7, "median_lifetime_ps": 4.7, "percent_of_heat_capacity_that_carries_half_the_heat": 0.55}, "frequency_below_which_heat_is_carried_cm-1": {"50%": 75, "90%": 242}, "percent_of_heat_by_frequency_cm-1": {"0 to 50": 29, "50 to 100": 40, "100 to 150": 13, "150 to 200": 5, "200 to 250": 3, "250 to 300": 2, "300 to 350": 2, "350 to 400": 1, "over 400": 4}, "percent_of_heat_by_branch": {"1": 20, "2": 35, "3": 21, "4": 3, "5": 4, "6": 2, "7 to 60": 15}, "modes_that_carry_the_most_heat": [{"branch": 2, "at": "q = (1/5, 0, 0)", "equivalent_wavevectors": 6, "frequency_cm-1": 41, "speed_km_per_s": 4.5, "lifetime_ps": 22, "percent_of_heat": 10.3}, {"branch": 3, "at": "q = (1/5, 0, 0)", "equivalent_wavevectors": 6, "frequency_cm-1": 68, "speed_km_per_s": 7.2, "lifetime_ps": 5.9, "percent_of_heat": 7.2}, {"branch": 3, "at": "q = (0, 1/5, 1/5)", "equivalent_wavevectors": 6, "frequency_cm-1": 83, "speed_km_per_s": 7.0, "lifetime_ps": 4.9, "percent_of_heat": 4.5}, {"branch": 2, "at": "q = (1/5, 0, 1/5)", "equivalent_wavevectors": 6, "frequency_cm-1": 46, "speed_km_per_s": 4.3, "lifetime_ps": 8.6, "percent_of_heat": 3.0}, {"branch": 2, "at": "q = (0, 0, 1/5)", "equivalent_wavevectors": 2, "frequency_cm-1": 26, "speed_km_per_s": 3.9, "lifetime_ps": 33, "percent_of_heat": 2.9}, {"branch": 1, "at": "q = (0, 0, 1/5)", "equivalent_wavevectors": 2, "frequency_cm-1": 26, "speed_km_per_s": 3.9, "lifetime_ps": 33, "percent_of_heat": 2.9}, {"branch": 1, "at": "q = (1/5, 0, 1/5)", "equivalent_wavevectors": 6, "frequency_cm-1": 42, "speed_km_per_s": 3.7, "lifetime_ps": 10, "percent_of_heat": 2.6}, {"branch": 3, "at": "q = (1/5, 0, 1/5)", "equivalent_wavevectors": 6, "frequency_cm-1": 80, "speed_km_per_s": 6.8, "lifetime_ps": 2.9, "percent_of_heat": 2.6}], "heat_capacity_weighted_anharmonic_linewidth_percent_of_frequency": 3.9, "cubic_forces_at_classical_thermal_displacements_percent_of_harmonic": 17, "four_phonon_percent_of_heat_carrying_phonons_scattering": 7, "tunnelling_percent_of_conductivity": 22}, "ground_state": {"method": "r²SCAN", "program": "dft", "energy_above_hull_meV_per_atom": 59, "magnetic_order": "ferromagnetic"}, "notes_on_the_results": {"notes": ["The conductivity would be 6% higher without four-phonon scattering, and unchanged in the relaxation-time approximation.", "Our own correction for the longest sound waves, which phono3py's mesh samples poorly, gives 14% of the conductivity.", "Tunnelling isn't calculated again for the mean values without four-phonon scattering, with one isotope of each element and in grains, but is held at 0.71 W/(m K).", "By the fitted force constants, the lowest optical mode at Γ is 130 cm⁻¹, moving the atoms mostly perpendicular to c, with 57% of its kinetic energy on Ru (29% on Ru1 and 29% on Ru2), 22% on Mg and 21% on O (11% on O1 and 10% on O2); and the lowest mode of the waves that double the cell, at q = (1/2, 0, 1/2), is 92 cm⁻¹, with 48% of its kinetic energy on Ru (48% on Ru2), 27% on Mg and 24% on O (21% on O2).", "A separate calculation of its harmonic spectrum, by frozen waves, found no imaginary mode at its own wavevectors.", "The remaining notes are on the crystal's structure and ground state.", "The Ru ions lie on a symmetry axis and, by a rough count from the net moment, may have their d level partly filled. Uniform strains that split it led to no clearly lower state, but no run started from a Jahn–Teller distortion that alternates from ion to ion. So r²SCAN could have missed a gap that needs such a distortion, or an order of the orbitals or charges.", "The ground state leaves out spin–orbit coupling, which is strong on Ru, and can change or remove the moments, and with them the order and any gap."]}, "run_times": {"this_property": ["Drawing of randomly displaced supercells: 2 s on 4 vCPUs (AMD EPYC).", "r²SCAN single point, 74 runs (spin-polarised): from 40 s (60 atoms, 24 k-points) to 6.3 min (100 atoms, 24 k-points) on 16 vCPUs, summing to 2.2 h.", "phono3py and FourPhonon, phonon Boltzmann transport with three-phonon scattering and randomly sampled four-phonon processes, after a fit of force constants to given forces (20 atoms, 375 three-phonon q-points): 4.4 min on 16 vCPUs (Intel Xeon).", "Together these used 36 vCPU-hours."]}}